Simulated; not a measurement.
{"formula": "NiZnSn", "space_group": "P4/nmm", "property": "orbital make-up of the electronic states", "method": {"name": "r²SCAN, with Löwdin's projections of the states", "program": "our DFT code", "known_error": "In our tests on 61 crystals, our DFT code and VASP agreed within 0.05 eV on a centre and 1 point on a share nine times in ten, but another choice of orbitals often changes a share by 10 to 60% of itself, and typically moves a centre by 0.1 eV, or by 0.3 for an early metal's d and 0.7 for a metal's p."}, "notes": ["Our DFT code projects the states on free atoms' orbitals, made orthogonal by Löwdin's method, and our own script averages over energy, so counts and shares are approximate.", "A shell's centre is the mean energy of the middle 80% of its filled states, over all its element's atoms, and its marks are the means around their 10% and 90% points. Its count includes its share of the bonds, so a formally empty shell has one too.", "In our tests against measurement (in arXiv:1505.05245 and arXiv:2007.11150), r²SCAN put the d states of Zn and Cd 1.6 to 3.2 eV too high.", "Energies are from the Fermi level, and states are counted down to −12 eV, or −17 for Zn 3d, Sn 5s and Sn 5p. A shell may have gaps between its marks, so its centre is a mean and needn't be a level. Weight in a distant band can pull a mark far out, and the centre too.", "Densities of states are of both spins, and are converged to about 5%, except beside narrow peaks and in dips. Those at the Fermi level are averaged over about 0.1 eV, so beside a steep edge they take in its tail.", "The rest of the states lies in shells that aren't named, such as most elements' outer s, or in no orbital, as between the atoms. Most metals' empty p shells aren't projected on, so their neighbours' counts and shares take in part of that weight.", "These states are calculated without spin–orbit coupling, which would split Sn 5p."], "caution": "The crystal's structure or ground state is in some doubt; see the notes after the results.", "values": {"filled_shells": {"Ni 3d": {"electrons_per_atom": 9.0, "centre_eV": -1.9, "lower_mark_eV": -3.4, "upper_mark_eV": -0.9}, "Zn 3d": {"electrons_per_atom": 10.0, "centre_eV": -7.49, "lower_mark_eV": -7.7, "upper_mark_eV": -7.1}, "Sn 5s": {"electrons_per_atom": 1.7, "centre_eV": -7.49, "lower_mark_eV": -10.0, "upper_mark_eV": -2.5}, "Sn 5p": {"electrons_per_atom": 3.2, "centre_eV": -3.34, "lower_mark_eV": -7.2, "upper_mark_eV": -0.6}}, "states_at_the_fermi_level_per_eV_per_atom": 0.49, "mean_states_per_eV_per_atom_in_ranges_from_the_fermi_level": {"−1.5 to 0 eV": 0.8, "−0.3 to 0 eV": 0.63, "0 to 0.3 eV": 0.42, "0 to 1.5 eV": 0.3}, "shares_at_the_fermi_level_percent": {"Ni 3d": 43, "Sn 5p": 37, "Sn 5s": 4, "Zn 3d": 1, "the rest": 15}, "states_at_the_fermi_level_per_eV_per_atom_of_its_element": {"Ni 3d": 0.64, "Zn 3d": 0.013, "Sn 5s": 0.055, "Sn 5p": 0.55}}, "structure": {"origin_choice": 2, "cell": {"a": 4.086, "c": 5.874}, "sites": [["Ni", "2a", 0.75, 0.25, 0], ["Zn", "2c", 0.25, 0.25, 0.2508], ["Sn", "2c", 0.25, 0.25, 0.7144]], "relaxed_in": "r²SCAN", "starting_structure": "a calculated one from the Alexandria database"}, "ground_state": {"method": "r²SCAN", "program": "our DFT code", "energy_above_hull_meV_per_atom": 62, "magnetic_order": "none"}, "notes_on_the_results": {"notes": ["Within 1.5 eV of the Fermi level the density of states, per eV and atom and averaged over about 0.1 eV, is highest (2.80) at the lower end of that range. Within 1.5 eV of the Fermi level it is lowest (0.24) at +1.10 eV.", "The remaining notes are on the crystal's structure and ground state.", "The crystal's relaxation began in space group P2_1/m with 6 atoms in the primitive cell, and ended within 0.03 Å of the higher symmetry of space group P4/nmm.", "Another structure of this formula, one from OQMD in space group F-43m, lies 26 meV per atom below the crystal."]}, "run_times": {"this_property": ["Our DFT code, r²SCAN single point with density of states (6 atoms, 486 k-points, 2,816-point k-mesh for the density of states): 32 s on 16 vCPUs (Intel Xeon)."]}}